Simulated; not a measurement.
{"formula": "Ba2In6Sn", "space_group": "P-3m1", "property": "orbital make-up of the electronic states", "method": {"name": "r²SCAN, with Löwdin's projections of the states", "program": "our DFT code", "known_error": "In our tests on 61 crystals, our DFT code and VASP agreed within 0.05 eV on a centre and 1 point on a share nine times in ten, but another choice of orbitals often changes a share by 10 to 60% of itself, and typically moves a centre by 0.1 eV, or by 0.3 for an early metal's d and 0.7 for a metal's p."}, "notes": ["Our DFT code projects the states on free atoms' orbitals, made orthogonal by Löwdin's method, and our own script averages over energy, so counts and shares are approximate.", "A shell's centre is the mean energy of the middle 80% of its filled states, over all its element's atoms, and its marks are the means around their 10% and 90% points. Its count includes its share of the bonds, so a formally empty shell has one too.", "Energies are from the Fermi level, and states are counted down to −17 eV. A shell may have gaps between its marks, so its centre is a mean and needn't be a level. Weight in a distant band can pull a mark far out, and the centre too.", "Densities of states are of both spins, and are converged to about 5%, except beside narrow peaks and in dips. Those at the Fermi level are averaged over about 0.1 eV, so beside a steep edge they take in its tail.", "The rest of the states lies in shells that aren't named, such as most elements' outer s, or in no orbital, as between the atoms. Most metals' empty p shells aren't projected on, so their neighbours' counts and shares take in part of that weight.", "The empty d shell of Ba is projected on for the shares, and not for the counts.", "The d shell of Ba is wide enough to take in part of the neighbours' states, so its weight at the Fermi level can be too high.", "These states are calculated without spin–orbit coupling, which would split Ba 5p, In 5p and Sn 5p."], "values": {"filled_shells": {"Ba 5p": {"electrons_per_atom": 5.9, "centre_eV": -14.06, "lower_mark_eV": -14.2, "upper_mark_eV": -13.7}, "In 5s": {"electrons_per_atom": 1.3, "centre_eV": -5.16, "lower_mark_eV": -8.1, "upper_mark_eV": -1.6}, "In 5p": {"electrons_per_atom": 2.2, "centre_eV": -2.74, "lower_mark_eV": -7.8, "upper_mark_eV": -0.5}, "Sn 5s": {"electrons_per_atom": 1.4, "centre_eV": -7.38, "lower_mark_eV": -9.0, "upper_mark_eV": -3.0}, "Sn 5p": {"electrons_per_atom": 2.8, "centre_eV": -2.88, "lower_mark_eV": -6.2, "upper_mark_eV": -0.9}}, "states_at_the_fermi_level_per_eV_per_atom": 0.41, "mean_states_per_eV_per_atom_in_ranges_from_the_fermi_level": {"−1.5 to 0 eV": 0.49, "−0.3 to 0 eV": 0.45, "0 to 0.3 eV": 0.4, "0 to 1.5 eV": 0.46}, "shares_at_the_fermi_level_percent": {"In 5p": 50, "Ba 5d": 25, "In 5s": 13, "Sn 5p": 5, "Sn 5s": 2, "the rest": 4}, "states_at_the_fermi_level_per_eV_per_atom_of_its_element": {"Ba 5d": 0.47, "In 5s": 0.077, "In 5p": 0.31, "Sn 5s": 0.076, "Sn 5p": 0.2}}, "structure": {"cell": {"a": 6.853, "c": 6.687}, "sites": [["Ba", "2d", "1/3", "2/3", 0.1435], ["In", "6i", 0.1786, 0.8214, 0.661], ["Sn", "1a", 0, 0, 0]], "relaxed_in": "r²SCAN", "starting_structure": "a calculated one from the Alexandria database"}, "ground_state": {"method": "r²SCAN", "program": "our DFT code", "energy_above_hull_meV_per_atom": 73, "magnetic_order": "none"}, "notes_on_the_results": {"notes": ["Within 1.5 eV of the Fermi level the density of states, per eV and atom and averaged over about 0.1 eV, is highest (0.57) at −0.70 eV. Within 1.5 eV of the Fermi level it is lowest (0.37) at +0.55 eV."]}, "run_times": {"this_property": ["Our DFT code, r²SCAN single point with density of states, 2 runs (9 atoms, 6×6×6 k-mesh, 1,210-point k-mesh for the density of states): 19 to 22 s each on 16 vCPUs (AMD EPYC).", "Of these, the runs added for the analysis of the shells (methods run: r²SCAN) used 5.9 vCPU-minutes.", "Of these, the runs added for the analysis of the Fermi level (methods run: r²SCAN) used 5.1 vCPU-minutes.", "A calculation may also rest on runs that weren't added for it."]}}